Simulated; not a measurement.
{"material": "amorphous Al₀.₅Sc₀.₅O₁.₀₉N₀.₂₇ on GaN", "family": "amorphous insulators on GaN and silicon carbide", "design": {"channel": "GaN", "host": "Al", "guest": "Sc", "share": 0.5, "nitrogen": 0.2}, "what": "one periodic stack of amorphous Al₀.₅Sc₀.₅O₁.₀₉N₀.₂₇ and GaN(0001), with two interfaces", "formula": "Al26Ga120Sc26H18N136O63", "method": "Quenched from the melt with the learned potential PET-MAD, and partly relaxed in r²SCAN with the channel's inner planes held. The barriers use this stack's line-up, HSE06 edges for the channel, and dielectric-dependent PBE0 edges for the vibrating glass. The channel is two mirrored halves, whose backs are capped with hydrogen and face each other across a gap.", "check_against_measurements": {"summary": "Barriers for holes were compared with 18 photoemission values from three groups, mostly of simple oxides on GaN. A change of insulator within one group's values was 0.63 eV off, against 1.03 eV for predicting no change, but among the metal oxides alone it was hardly better than predicting no change. Barriers for electrons failed the same check (1.6 eV off, no better than no change), and oxynitrides, the interface's own dipole and the other properties are unchecked.", "properties": {"barrier for holes": {"bar": "missed, with an error in a change of 0.63 eV, where 0.5 was allowed and predicting no change gives 1.03", "least_change_taken_as_resolved": "0.65 eV"}}, "failed": {"barrier for electrons": "an error in a change of 1.63 eV, against a bar of 0.50 and 1.60 for predicting no change"}}, "known_limit": "Against 12 measured cases on GaN and SiC, ten of this method's conduction edges were within about 0.8 eV, as often high as low. MgO's was about 3 eV too low, and that of an oxide of Al and Ti 1.5 eV too high. So a change in the barrier for electrons between insulators was no better than predicting none.", "caveats": ["By our own rule, a cell is partly crystallised if its cations' strongest Bragg peak is over half a perfect crystal's. Glassy ones have 0.15 to 0.4 of it, and some lie between.", "The hybrid's gaps of these glasses can miss those of real films by about 2 eV either way. Silica's is 9.9 eV against a measured 8.9 (Afanas'ev and Stesmans, 2000), and MgO's barriers on GaN are 2.3 eV for holes and 0.1 for electrons, against a measured 1.2 and 2.8 (Supardan and colleagues, 2019)."], "against_photoemission": "This very pair wasn't compared. In the check's Al₂O₃ on GaN, the insulator's conduction edge over the channel's valence edge is 0.13 eV above the median of 3 series of measurements (whose values span 0.8 eV), and the barrier for holes is within 0.1 eV of the median of 2 series of measurements (whose values span 0.8 eV). In the check's Al₀.₆₄Ti₀.₃₆O₁.₆₈ on GaN, the insulator's conduction edge over the channel's valence edge is 1.55 eV above one group's measured value, and the barrier for holes is 0.66 eV above one group's measured value. Nitrogen moves the valence edge, and this design may miss by another amount.", "quench_ps": 13.8, "partly_crystallised": false, "strongest_bragg_peak_of_the_cations": 0.244, "barriers_ev": {"electrons": 1.422, "holes": 0.468}, "r2scan_gap_at_one_k_point_ev": 1.589, "largest_force_left_ev_angstrom": 0.056, "structure_from_learned_potential": {"lattice_angstrom": [[9.567, 5.524, 0.0], [-9.567, 5.524, 0.0], [0.0, 0.0, 45.962]], "sites_fractional": [["Ga", 0.9961, 0.5023, 0.6103], ["Ga", 0.1585, 0.8368, 0.6106], ["Ga", 0.995, 0.0044, 0.6103], ["Ga", 0.1617, 0.334, 0.6117], ["Ga", 0.3266, 0.6659, 0.6067], ["Ga", 0.3268, 0.1648, 0.6118], ["Ga", 0.4952, 0.5021, 0.6096], ["Ga", 0.6614, 0.832, 0.6085], ["Ga", 0.4884, 0.9971, 0.6107], ["Ga", 0.6588, 0.331, 0.6097], ["Ga", 0.8309, 0.6722, 0.6105], ["Ga", 0.8224, 0.1655, 0.6115], ["N", 0.1597, 0.6689, 0.5955], ["N", 0.3257, 0.0001, 0.5956], ["N", 0.1623, 0.1689, 0.5966], ["N", 0.3267, 0.4981, 0.5959], ["N", 0.4955, 0.8341, 0.5955], ["N", 0.4934, 0.3328, 0.5967], ["N", 0.6636, 0.6668, 0.5957], ["N", 0.8277, 0.0018, 0.5967], ["N", 0.6577, 0.1646, 0.5963], ["N", 0.8274, 0.5009, 0.5974], ["N", 0.9942, 0.8377, 0.596], ["N", 0.9931, 0.3324, 0.598], ["Ga", 0.1653, 0.6674, 0.5535], ["Ga", 0.3325, 0.0002, 0.5539], ["Ga", 0.1667, 0.167, 0.5543], ["Ga", 0.3323, 0.4989, 0.5536], ["Ga", 0.4999, 0.8342, 0.5534], ["Ga", 0.4987, 0.3326, 0.5542], ["Ga", 0.6666, 0.6665, 0.5536], ["Ga", 0.8332, 0.0006, 0.554], ["Ga", 0.6655, 0.1661, 0.554], ["Ga", 0.8326, 0.5002, 0.5543], ["Ga", 0.9997, 0.8341, 0.5539], ["Ga", 0.9994, 0.333, 0.5547], ["N", 0.0, 0.5, 0.54], ["N", 0.1667, 0.8333, 0.54], ["N", 0.0, 0.0, 0.54], ["N", 0.1667, 0.3333, 0.54], ["N", 0.3333, 0.6667, 0.54], ["N", 0.3333, 0.1667, 0.54], ["N", 0.5, 0.5, 0.54], ["N", 0.6667, 0.8333, 0.54], ["N", 0.5, 0.0, 0.54], ["N", 0.6667, 0.3333, 0.54], ["N", 0.8333, 0.6667, 0.54], ["N", 0.8333, 0.1667, 0.54], ["Ga", 0.0, 0.5, 0.4974], ["Ga", 0.1667, 0.8333, 0.4974], ["Ga", 0.0, 0.0, 0.4974], ["Ga", 0.1667, 0.3333, 0.4974], ["Ga", 0.3333, 0.6667, 0.4974], ["Ga", 0.3333, 0.1667, 0.4974], ["Ga", 0.5, 0.5, 0.4974], ["Ga", 0.6667, 0.8333, 0.4974], ["Ga", 0.5, 0.0, 0.4974], ["Ga", 0.6667, 0.3333, 0.4974], ["Ga", 0.8333, 0.6667, 0.4974], ["Ga", 0.8333, 0.1667, 0.4974], ["N", 0.1667, 0.6667, 0.4835], ["N", 0.3333, 1.0, 0.4835], ["N", 0.1667, 0.1667, 0.4835], ["N", 0.3333, 0.5, 0.4835], ["N", 0.5, 0.8333, 0.4835], ["N", 0.5, 0.3333, 0.4835], ["N", 0.6667, 0.6667, 0.4835], ["N", 0.8333, 1.0, 0.4835], ["N", 0.6667, 0.1667, 0.4835], ["N", 0.8333, 0.5, 0.4835], ["N", 0.0, 0.8333, 0.4835], ["N", 1.0, 0.3333, 0.4835], ["Ga", 0.1667, 0.6667, 0.4409], ["Ga", 0.3333, 1.0, 0.4409], ["Ga", 0.1667, 0.1667, 0.4409], ["Ga", 0.3333, 0.5, 0.4409], ["Ga", 0.5, 0.8333, 0.4409], ["Ga", 0.5, 0.3333, 0.4409], ["Ga", 0.6667, 0.6667, 0.4409], ["Ga", 0.8333, 1.0, 0.4409], ["Ga", 0.6667, 0.1667, 0.4409], ["Ga", 0.8333, 0.5, 0.4409], ["Ga", 0.0, 0.8333, 0.4409], ["Ga", 1.0, 0.3333, 0.4409], ["N", 0.0, 0.5, 0.427], ["N", 0.1667, 0.8333, 0.427], ["N", 0.0, 0.0, 0.427], ["N", 0.1667, 0.3333, 0.427], ["N", 0.3333, 0.6667, 0.427], ["N", 0.3333, 0.1667, 0.427], ["N", 0.5, 0.5, 0.427], ["N", 0.6667, 0.8333, 0.427], ["N", 0.5, 0.0, 0.427], ["N", 0.6667, 0.3333, 0.427], ["N", 0.8333, 0.6667, 0.427], ["N", 0.8333, 0.1667, 0.427], ["Ga", 0.0, 0.5, 0.3844], ["Ga", 0.1667, 0.8333, 0.3844], ["Ga", 0.0, 0.0, 0.3844], ["Ga", 0.1667, 0.3333, 0.3844], ["Ga", 0.3333, 0.6667, 0.3844], ["Ga", 0.3333, 0.1667, 0.3844], ["Ga", 0.5, 0.5, 0.3844], ["Ga", 0.6667, 0.8333, 0.3844], ["Ga", 0.5, 0.0, 0.3844], ["Ga", 0.6667, 0.3333, 0.3844], ["Ga", 0.8333, 0.6667, 0.3844], ["Ga", 0.8333, 0.1667, 0.3844], ["N", 0.1667, 0.6667, 0.3705], ["N", 0.3333, 1.0, 0.3705], ["N", 0.1667, 0.1667, 0.3705], ["N", 0.3333, 0.5, 0.3705], ["N", 0.5, 0.8333, 0.3705], ["N", 0.5, 0.3333, 0.3705], ["N", 0.6667, 0.6667, 0.3705], ["N", 0.8333, 1.0, 0.3705], ["N", 0.6667, 0.1667, 0.3705], ["N", 0.8333, 0.5, 0.3705], ["N", 0.0, 0.8333, 0.3705], ["N", 1.0, 0.3333, 0.3705], ["H", 0.3333, 1.0, 0.3483], ["H", 0.1667, 0.1667, 0.3483], ["H", 0.3333, 0.5, 0.3483], ["H", 0.5, 0.8333, 0.3483], ["H", 0.6667, 0.6667, 0.3483], ["H", 0.6667, 0.1667, 0.3483], ["H", 0.8333, 0.5, 0.3483], ["H", 0.0, 0.8333, 0.3483], ["H", 1.0, 0.3333, 0.3483], ["Ga", 0.002, 0.4952, 0.9966], ["Ga", 0.1719, 0.8364, 0.9979], ["Ga", 0.0029, 0.9998, 0.0007], ["Ga", 0.1721, 0.3337, 0.9971], ["Ga", 0.3363, 0.6715, 0.9998], ["Ga", 0.34, 0.1696, 0.0024], ["Ga", 0.5033, 0.5072, 0.0013], ["Ga", 0.6725, 0.8344, 0.9985], ["Ga", 0.5089, 0.0041, 0.0015], ["Ga", 0.672, 0.3352, 0.0008], ["Ga", 0.8386, 0.6686, 0.0012], ["Ga", 0.8392, 0.167, 0.005], ["N", 0.1666, 0.6676, 0.0117], ["N", 0.3386, 0.0001, 0.014], ["N", 0.1707, 0.168, 0.0134], ["N", 0.3333, 0.5021, 0.0131], ["N", 0.5059, 0.8356, 0.0141], ["N", 0.5044, 0.3389, 0.0141], ["N", 0.6714, 0.6699, 0.0148], ["N", 0.8369, 0.9958, 0.0153], ["N", 0.6707, 0.1704, 0.0154], ["N", 0.8391, 0.5006, 0.0133], ["N", 0.0072, 0.8346, 0.0139], ["N", 0.0091, 0.3357, 0.0143], ["Ga", 0.166, 0.6666, 0.0553], ["Ga", 0.3334, 0.999, 0.0566], ["Ga", 0.1666, 0.1675, 0.0563], ["Ga", 0.3325, 0.4998, 0.056], ["Ga", 0.5012, 0.8333, 0.0564], ["Ga", 0.501, 0.3346, 0.0568], ["Ga", 0.6674, 0.6677, 0.0567], ["Ga", 0.8333, 0.998, 0.0572], ["Ga", 0.6666, 0.1672, 0.0575], ["Ga", 0.8349, 0.5, 0.0561], ["Ga", 0.0015, 0.8336, 0.0564], ["Ga", 0.0027, 0.3353, 0.0564], ["N", 0.0, 0.5, 0.0704], ["N", 0.1667, 0.8333, 0.0704], ["N", 0.0, 0.0, 0.0704], ["N", 0.1667, 0.3333, 0.0704], ["N", 0.3333, 0.6667, 0.0704], ["N", 0.3333, 0.1667, 0.0704], ["N", 0.5, 0.5, 0.0704], ["N", 0.6667, 0.8333, 0.0704], ["N", 0.5, 0.0, 0.0704], ["N", 0.6667, 0.3333, 0.0704], ["N", 0.8333, 0.6667, 0.0704], ["N", 0.8333, 0.1667, 0.0704], ["Ga", 0.0, 0.5, 0.113], ["Ga", 0.1667, 0.8333, 0.113], ["Ga", 0.0, 0.0, 0.113], ["Ga", 0.1667, 0.3333, 0.113], ["Ga", 0.3333, 0.6667, 0.113], ["Ga", 0.3333, 0.1667, 0.113], ["Ga", 0.5, 0.5, 0.113], ["Ga", 0.6667, 0.8333, 0.113], ["Ga", 0.5, 0.0, 0.113], ["Ga", 0.6667, 0.3333, 0.113], ["Ga", 0.8333, 0.6667, 0.113], ["Ga", 0.8333, 0.1667, 0.113], ["N", 0.1667, 0.6667, 0.1269], ["N", 0.3333, 1.0, 0.1269], ["N", 0.1667, 0.1667, 0.1269], ["N", 0.3333, 0.5, 0.1269], ["N", 0.5, 0.8333, 0.1269], ["N", 0.5, 0.3333, 0.1269], ["N", 0.6667, 0.6667, 0.1269], ["N", 0.8333, 1.0, 0.1269], ["N", 0.6667, 0.1667, 0.1269], ["N", 0.8333, 0.5, 0.1269], ["N", 0.0, 0.8333, 0.1269], ["N", 1.0, 0.3333, 0.1269], ["Ga", 0.1667, 0.6667, 0.1695], ["Ga", 0.3333, 1.0, 0.1695], ["Ga", 0.1667, 0.1667, 0.1695], ["Ga", 0.3333, 0.5, 0.1695], ["Ga", 0.5, 0.8333, 0.1695], ["Ga", 0.5, 0.3333, 0.1695], ["Ga", 0.6667, 0.6667, 0.1695], ["Ga", 0.8333, 1.0, 0.1695], ["Ga", 0.6667, 0.1667, 0.1695], ["Ga", 0.8333, 0.5, 0.1695], ["Ga", 0.0, 0.8333, 0.1695], ["Ga", 1.0, 0.3333, 0.1695], ["N", 0.0, 0.5, 0.1834], ["N", 0.1667, 0.8333, 0.1834], ["N", 0.0, 0.0, 0.1834], ["N", 0.1667, 0.3333, 0.1834], ["N", 0.3333, 0.6667, 0.1834], ["N", 0.3333, 0.1667, 0.1834], ["N", 0.5, 0.5, 0.1834], ["N", 0.6667, 0.8333, 0.1834], ["N", 0.5, 0.0, 0.1834], ["N", 0.6667, 0.3333, 0.1834], ["N", 0.8333, 0.6667, 0.1834], ["N", 0.8333, 0.1667, 0.1834], ["Ga", 0.0, 0.5, 0.226], ["Ga", 0.1667, 0.8333, 0.226], ["Ga", 0.0, 0.0, 0.226], ["Ga", 0.1667, 0.3333, 0.226], ["Ga", 0.3333, 0.6667, 0.226], ["Ga", 0.3333, 0.1667, 0.226], ["Ga", 0.5, 0.5, 0.226], ["Ga", 0.6667, 0.8333, 0.226], ["Ga", 0.5, 0.0, 0.226], ["Ga", 0.6667, 0.3333, 0.226], ["Ga", 0.8333, 0.6667, 0.226], ["Ga", 0.8333, 0.1667, 0.226], ["N", 0.1667, 0.6667, 0.24], ["N", 0.3333, 1.0, 0.24], ["N", 0.1667, 0.1667, 0.24], ["N", 0.3333, 0.5, 0.24], ["N", 0.5, 0.8333, 0.24], ["N", 0.5, 0.3333, 0.24], ["N", 0.6667, 0.6667, 0.24], ["N", 0.8333, 1.0, 0.24], ["N", 0.6667, 0.1667, 0.24], ["N", 0.8333, 0.5, 0.24], ["N", 0.0, 0.8333, 0.24], ["N", 1.0, 0.3333, 0.24], ["H", 0.3333, 1.0, 0.2621], ["H", 0.1667, 0.1667, 0.2621], ["H", 0.3333, 0.5, 0.2621], ["H", 0.5, 0.8333, 0.2621], ["H", 0.6667, 0.6667, 0.2621], ["H", 0.6667, 0.1667, 0.2621], ["H", 0.8333, 0.5, 0.2621], ["H", 0.0, 0.8333, 0.2621], ["H", 1.0, 0.3333, 0.2621], ["N", 0.4447, 0.7258, 0.8053], ["O", 0.7898, 0.8213, 0.6968], ["Al", 0.4865, 0.8137, 0.6649], ["O", 0.3798, 0.4826, 0.7618], ["Al", 0.2802, 0.0851, 0.7946], ["Al", 0.7217, 0.1566, 0.8287], ["Sc", 0.9811, 0.2934, 0.94], ["O", 0.1725, 0.3184, 0.9563], ["O", 0.5338, 0.004, 0.7495], ["O", 0.7497, 0.0411, 0.8525], ["Al", 0.2874, 0.6066, 0.8261], ["Al", 0.5021, 0.2036, 0.9413], ["N", 0.8654, 0.4469, 0.709], ["Al", 0.0986, 0.9979, 0.8809], ["Sc", 0.7431, 0.0548, 0.7583], ["O", 0.0859, 0.1166, 0.8562], ["Al", 0.8876, 0.5919, 0.7335], ["Sc", 0.1401, 0.469, 0.8765], ["N", 0.8639, 0.3302, 0.8166], ["Al", 0.4954, 0.6812, 0.9428], ["O", 0.2509, 0.756, 0.7541], ["Sc", 0.9864, 0.8493, 0.6767], ["Sc", 0.4958, 0.3521, 0.6744], ["N", 0.5035, 0.8516, 0.9075], ["Sc", 0.6158, 0.0523, 0.888], ["Sc", 0.8315, 0.4484, 0.8501], ["O", 0.661, 0.5287, 0.6904], ["N", 0.4729, 0.6704, 0.6925], ["O", 0.3438, 0.1559, 0.9615], ["Al", 0.0248, 0.3217, 0.8074], ["Al", 0.1718, 0.1782, 0.668], ["O", 0.0167, 0.9828, 0.96], ["Sc", 0.475, 0.8069, 0.7235], ["O", 0.7833, 0.1427, 0.6512], ["O", 0.827, 0.6716, 0.9613], ["O", 0.2017, 0.8743, 0.9562], ["O", 0.6749, 0.4704, 0.8684], ["Sc", 0.2967, 0.3379, 0.9182], ["Al", 0.6937, 0.016, 0.9452], ["O", 0.3631, 0.7064, 0.9597], ["Sc", 0.1129, 0.8123, 0.8262], ["O", 0.3152, 0.6697, 0.6473], ["Al", 0.0109, 0.1027, 0.728], ["O", 0.1699, 0.3274, 0.6522], ["Al", 0.9547, 0.9891, 0.791], ["O", 0.835, 0.1447, 0.9661], ["O", 0.1589, 0.2137, 0.7485], ["O", 0.8854, 0.65, 0.8329], ["N", 0.8829, 0.1409, 0.7129], ["O", 0.995, 0.0228, 0.6514], ["N", 0.3904, 0.176, 0.7625], ["O", 0.3143, 0.6505, 0.8635], ["O", 0.5192, 0.2168, 0.7047], ["O", 0.1146, 0.4422, 0.7766], ["O", 0.6357, 0.0197, 0.8024], ["Sc", 0.5839, 0.2105, 0.746], ["Sc", 0.9146, 0.0999, 0.882], ["Al", 0.1916, 0.7963, 0.7202], ["N", 0.7888, 0.1148, 0.9119], ["Sc", 0.6218, 0.1391, 0.6745], ["O", 0.6489, 0.3326, 0.9605], ["Sc", 0.6507, 0.8525, 0.8248], ["O", 0.24, 0.7027, 0.6968], ["Al", 0.1195, 0.6108, 0.7763], ["O", 0.1713, 0.6661, 0.8128], ["O", 0.6072, 0.7288, 0.8608], ["O", 0.4041, 0.5635, 0.9114], ["O", 0.7805, 0.6594, 0.7477], ["O", 0.5018, 0.5135, 0.6494], ["O", 0.5118, 0.5397, 0.9609], ["Al", 0.31, 0.9888, 0.6659], ["O", 0.6602, 0.3858, 0.7815], ["O", 0.3213, 0.9624, 0.8096], ["Sc", 0.4669, 0.3706, 0.7847], ["N", 0.1491, 0.8339, 0.6524], ["N", 0.1753, 0.4049, 0.8338], ["O", 0.0974, 0.0599, 0.7005], ["O", 0.6021, 0.9529, 0.6934], ["Al", 0.7607, 0.7974, 0.7356], ["Sc", 0.7568, 0.6809, 0.8697], ["Sc", 0.2839, 0.4914, 0.6847], ["N", 0.4626, 0.9739, 0.6518], ["Sc", 0.51, 0.2848, 0.8783], ["O", 0.634, 0.2072, 0.8549], ["N", 0.3166, 0.1532, 0.6532], ["O", 0.8391, 0.6903, 0.651], ["Sc", 0.301, 0.1558, 0.7228], ["N", 0.6094, 0.7969, 0.752], ["O", 0.4879, 0.1111, 0.9087], ["Al", 0.1817, 0.0207, 0.9466], ["O", 0.7197, 0.6618, 0.9112], ["O", 0.8096, 0.8412, 0.8067], ["O", 0.3504, 0.3218, 0.8732], ["Sc", 0.6597, 0.5114, 0.941], ["O", 0.0143, 0.7459, 0.7135], ["O", 0.9934, 0.4556, 0.958], ["Al", 0.9243, 0.3258, 0.7219], ["N", 0.9427, 0.5743, 0.7711], ["Al", 0.8242, 0.387, 0.7814], ["Sc", 0.427, 0.8945, 0.7871], ["Sc", 0.7893, 0.635, 0.7923], ["O", 0.197, 0.089, 0.9117], ["O", 0.0087, 0.5322, 0.6505], ["O", 0.5355, 0.0257, 0.9598], ["Sc", 0.3748, 0.8693, 0.9362], ["O", 0.3219, 0.2413, 0.815], ["O", 0.0969, 0.9638, 0.7969], ["O", 0.9028, 0.9594, 0.7521], ["O", 0.1354, 0.8816, 0.8641], ["Al", 0.5055, 0.6497, 0.7771], ["O", 0.6419, 0.8166, 0.6491], ["O", 0.3171, 0.3206, 0.6961], ["Sc", 0.806, 0.0085, 0.6777], ["O", 0.1273, 0.4171, 0.7187], ["N", 0.6711, 0.8408, 0.9561], ["O", 0.9172, 0.9169, 0.893], ["Al", 0.2325, 0.2752, 0.844], ["O", 0.5885, 0.5748, 0.7979], ["O", 0.9746, 0.479, 0.8767], ["N", 0.7945, 0.2553, 0.7544], ["O", 0.6565, 0.3251, 0.6511], ["O", 0.9537, 0.1456, 0.7955], ["O", 0.0932, 0.3002, 0.9007], ["Al", 0.4652, 0.701, 0.8847], ["Sc", 0.8406, 0.8322, 0.9368], ["Al", 0.2031, 0.3906, 0.7505], ["O", 0.283, 0.9682, 0.7056], ["Al", 0.1666, 0.6813, 0.6617], ["O", 0.4939, 0.3413, 0.9198], ["Sc", 0.8178, 0.5007, 0.6714], ["Al", 0.6273, 0.6618, 0.6751]]}, "structure_after_r2scan": {"lattice_angstrom": [[9.567, 5.524, 0.0], [-9.567, 5.524, 0.0], [0.0, 0.0, 45.962]], "sites_fractional": [["Ga", 0.9977, 0.5009, 0.6106], ["Ga", 0.1595, 0.8348, 0.611], ["Ga", 0.996, 0.0026, 0.6105], ["Ga", 0.163, 0.3318, 0.6118], ["Ga", 0.328, 0.6642, 0.6069], ["Ga", 0.3278, 0.1626, 0.6121], ["Ga", 0.4961, 0.5003, 0.61], ["Ga", 0.6627, 0.8302, 0.6087], ["Ga", 0.4893, 0.995, 0.611], ["Ga", 0.6601, 0.3294, 0.61], ["Ga", 0.8314, 0.6704, 0.6107], ["Ga", 0.8236, 0.1636, 0.6117], ["N", 0.1612, 0.6675, 0.5957], ["N", 0.3268, 0.9982, 0.5959], ["N", 0.1634, 0.1671, 0.5968], ["N", 0.3278, 0.4965, 0.5961], ["N", 0.4968, 0.8323, 0.5957], ["N", 0.4947, 0.3314, 0.597], ["N", 0.6641, 0.665, 0.5959], ["N", 0.8288, 0.0003, 0.5968], ["N", 0.6589, 0.1631, 0.5966], ["N", 0.8289, 0.4996, 0.5977], ["N", 0.9951, 0.836, 0.5963], ["N", 0.9943, 0.3309, 0.5982], ["Ga", 0.1655, 0.6674, 0.5536], ["Ga", 0.3325, 0.0, 0.5541], ["Ga", 0.1668, 0.1669, 0.5544], ["Ga", 0.3324, 0.4987, 0.5538], ["Ga", 0.5, 0.8342, 0.5535], ["Ga", 0.4988, 0.3325, 0.5544], ["Ga", 0.6666, 0.6663, 0.5537], ["Ga", 0.8333, 0.0005, 0.5542], ["Ga", 0.6655, 0.1659, 0.5542], ["Ga", 0.8327, 0.5001, 0.5545], ["Ga", 0.9998, 0.834, 0.5541], ["Ga", 0.9995, 0.3328, 0.5548], ["N", 0.0, 0.5, 0.54], ["N", 0.1667, 0.8333, 0.54], ["N", 0.0, 0.0, 0.54], ["N", 0.1667, 0.3333, 0.54], ["N", 0.3333, 0.6667, 0.54], ["N", 0.3333, 0.1667, 0.54], ["N", 0.5, 0.5, 0.54], ["N", 0.6667, 0.8333, 0.54], ["N", 0.5, 0.0, 0.54], ["N", 0.6667, 0.3333, 0.54], ["N", 0.8333, 0.6667, 0.54], ["N", 0.8333, 0.1667, 0.54], ["Ga", 0.0, 0.5, 0.4974], ["Ga", 0.1667, 0.8333, 0.4974], ["Ga", 0.0, 0.0, 0.4974], ["Ga", 0.1667, 0.3333, 0.4974], ["Ga", 0.3333, 0.6667, 0.4974], ["Ga", 0.3333, 0.1667, 0.4974], ["Ga", 0.5, 0.5, 0.4974], ["Ga", 0.6667, 0.8333, 0.4974], ["Ga", 0.5, 0.0, 0.4974], ["Ga", 0.6667, 0.3333, 0.4974], ["Ga", 0.8333, 0.6667, 0.4974], ["Ga", 0.8333, 0.1667, 0.4974], ["N", 0.1667, 0.6667, 0.4835], ["N", 0.3333, 1.0, 0.4835], ["N", 0.1667, 0.1667, 0.4835], ["N", 0.3333, 0.5, 0.4835], ["N", 0.5, 0.8333, 0.4835], ["N", 0.5, 0.3333, 0.4835], ["N", 0.6667, 0.6667, 0.4835], ["N", 0.8333, 1.0, 0.4835], ["N", 0.6667, 0.1667, 0.4835], ["N", 0.8333, 0.5, 0.4835], ["N", 0.0, 0.8333, 0.4835], ["N", 1.0, 0.3333, 0.4835], ["Ga", 0.1667, 0.6667, 0.4409], ["Ga", 0.3333, 1.0, 0.4409], ["Ga", 0.1667, 0.1667, 0.4409], ["Ga", 0.3333, 0.5, 0.4409], ["Ga", 0.5, 0.8333, 0.4409], ["Ga", 0.5, 0.3333, 0.4409], ["Ga", 0.6667, 0.6667, 0.4409], ["Ga", 0.8333, 1.0, 0.4409], ["Ga", 0.6667, 0.1667, 0.4409], ["Ga", 0.8333, 0.5, 0.4409], ["Ga", 0.0, 0.8333, 0.4409], ["Ga", 1.0, 0.3333, 0.4409], ["N", 0.0, 0.5, 0.427], ["N", 0.1667, 0.8333, 0.427], ["N", 0.0, 0.0, 0.427], ["N", 0.1667, 0.3333, 0.427], ["N", 0.3333, 0.6667, 0.427], ["N", 0.3333, 0.1667, 0.427], ["N", 0.5, 0.5, 0.427], ["N", 0.6667, 0.8333, 0.427], ["N", 0.5, 0.0, 0.427], ["N", 0.6667, 0.3333, 0.427], ["N", 0.8333, 0.6667, 0.427], ["N", 0.8333, 0.1667, 0.427], ["Ga", 0.0, 0.5, 0.3844], ["Ga", 0.1667, 0.8333, 0.3844], ["Ga", 0.0, 0.0, 0.3844], ["Ga", 0.1667, 0.3333, 0.3844], ["Ga", 0.3333, 0.6667, 0.3844], ["Ga", 0.3333, 0.1667, 0.3844], ["Ga", 0.5, 0.5, 0.3844], ["Ga", 0.6667, 0.8333, 0.3844], ["Ga", 0.5, 0.0, 0.3844], ["Ga", 0.6667, 0.3333, 0.3844], ["Ga", 0.8333, 0.6667, 0.3844], ["Ga", 0.8333, 0.1667, 0.3844], ["N", 0.1667, 0.6667, 0.3705], ["N", 0.3333, 1.0, 0.3705], ["N", 0.1667, 0.1667, 0.3705], ["N", 0.3333, 0.5, 0.3705], ["N", 0.5, 0.8333, 0.3705], ["N", 0.5, 0.3333, 0.3705], ["N", 0.6667, 0.6667, 0.3705], ["N", 0.8333, 1.0, 0.3705], ["N", 0.6667, 0.1667, 0.3705], ["N", 0.8333, 0.5, 0.3705], ["N", 0.0, 0.8333, 0.3705], ["N", 1.0, 0.3333, 0.3705], ["H", 0.3333, 1.0, 0.3483], ["H", 0.1667, 0.1667, 0.3483], ["H", 0.3333, 0.5, 0.3483], ["H", 0.5, 0.8333, 0.3483], ["H", 0.6667, 0.6667, 0.3483], ["H", 0.6667, 0.1667, 0.3483], ["H", 0.8333, 0.5, 0.3483], ["H", 0.0, 0.8333, 0.3483], ["H", 1.0, 0.3333, 0.3483], ["Ga", 0.0026, 0.4949, 0.9966], ["Ga", 0.1724, 0.8357, 0.9979], ["Ga", 0.0031, 0.9991, 0.0005], ["Ga", 0.1722, 0.3327, 0.9969], ["Ga", 0.337, 0.6709, 0.9996], ["Ga", 0.3404, 0.1691, 0.0022], ["Ga", 0.5039, 0.507, 0.0008], ["Ga", 0.6727, 0.8336, 0.9983], ["Ga", 0.5093, 0.0032, 0.0013], ["Ga", 0.672, 0.3348, 0.0005], ["Ga", 0.8384, 0.6679, 0.0008], ["Ga", 0.8399, 0.1671, 0.0046], ["N", 0.1676, 0.6673, 0.0118], ["N", 0.3394, 0.9999, 0.014], ["N", 0.1711, 0.1672, 0.0134], ["N", 0.3339, 0.5017, 0.0129], ["N", 0.5061, 0.8351, 0.0141], ["N", 0.5047, 0.3387, 0.014], ["N", 0.6718, 0.6694, 0.0147], ["N", 0.8375, 0.9959, 0.0151], ["N", 0.6713, 0.1701, 0.0152], ["N", 0.8393, 0.5002, 0.0132], ["N", 0.0073, 0.8339, 0.0138], ["N", 0.0096, 0.3351, 0.0143], ["Ga", 0.1661, 0.6666, 0.0553], ["Ga", 0.3336, 0.999, 0.0565], ["Ga", 0.1665, 0.1674, 0.0561], ["Ga", 0.3325, 0.4997, 0.0558], ["Ga", 0.5012, 0.8334, 0.0563], ["Ga", 0.501, 0.3347, 0.0566], ["Ga", 0.6675, 0.6677, 0.0566], ["Ga", 0.8334, 0.998, 0.0569], ["Ga", 0.6666, 0.1672, 0.0573], ["Ga", 0.8348, 0.5001, 0.0559], ["Ga", 0.0013, 0.8334, 0.0562], ["Ga", 0.0028, 0.3351, 0.0563], ["N", 0.0, 0.5, 0.0704], ["N", 0.1667, 0.8333, 0.0704], ["N", 0.0, 0.0, 0.0704], ["N", 0.1667, 0.3333, 0.0704], ["N", 0.3333, 0.6667, 0.0704], ["N", 0.3333, 0.1667, 0.0704], ["N", 0.5, 0.5, 0.0704], ["N", 0.6667, 0.8333, 0.0704], ["N", 0.5, 0.0, 0.0704], ["N", 0.6667, 0.3333, 0.0704], ["N", 0.8333, 0.6667, 0.0704], ["N", 0.8333, 0.1667, 0.0704], ["Ga", 0.0, 0.5, 0.113], ["Ga", 0.1667, 0.8333, 0.113], ["Ga", 0.0, 0.0, 0.113], ["Ga", 0.1667, 0.3333, 0.113], ["Ga", 0.3333, 0.6667, 0.113], ["Ga", 0.3333, 0.1667, 0.113], ["Ga", 0.5, 0.5, 0.113], ["Ga", 0.6667, 0.8333, 0.113], ["Ga", 0.5, 0.0, 0.113], ["Ga", 0.6667, 0.3333, 0.113], ["Ga", 0.8333, 0.6667, 0.113], ["Ga", 0.8333, 0.1667, 0.113], ["N", 0.1667, 0.6667, 0.1269], ["N", 0.3333, 1.0, 0.1269], ["N", 0.1667, 0.1667, 0.1269], ["N", 0.3333, 0.5, 0.1269], ["N", 0.5, 0.8333, 0.1269], ["N", 0.5, 0.3333, 0.1269], ["N", 0.6667, 0.6667, 0.1269], ["N", 0.8333, 1.0, 0.1269], ["N", 0.6667, 0.1667, 0.1269], ["N", 0.8333, 0.5, 0.1269], ["N", 0.0, 0.8333, 0.1269], ["N", 1.0, 0.3333, 0.1269], ["Ga", 0.1667, 0.6667, 0.1695], ["Ga", 0.3333, 1.0, 0.1695], ["Ga", 0.1667, 0.1667, 0.1695], ["Ga", 0.3333, 0.5, 0.1695], ["Ga", 0.5, 0.8333, 0.1695], ["Ga", 0.5, 0.3333, 0.1695], ["Ga", 0.6667, 0.6667, 0.1695], ["Ga", 0.8333, 1.0, 0.1695], ["Ga", 0.6667, 0.1667, 0.1695], ["Ga", 0.8333, 0.5, 0.1695], ["Ga", 0.0, 0.8333, 0.1695], ["Ga", 1.0, 0.3333, 0.1695], ["N", 0.0, 0.5, 0.1834], ["N", 0.1667, 0.8333, 0.1834], ["N", 0.0, 0.0, 0.1834], ["N", 0.1667, 0.3333, 0.1834], ["N", 0.3333, 0.6667, 0.1834], ["N", 0.3333, 0.1667, 0.1834], ["N", 0.5, 0.5, 0.1834], ["N", 0.6667, 0.8333, 0.1834], ["N", 0.5, 0.0, 0.1834], ["N", 0.6667, 0.3333, 0.1834], ["N", 0.8333, 0.6667, 0.1834], ["N", 0.8333, 0.1667, 0.1834], ["Ga", 0.0, 0.5, 0.226], ["Ga", 0.1667, 0.8333, 0.226], ["Ga", 0.0, 0.0, 0.226], ["Ga", 0.1667, 0.3333, 0.226], ["Ga", 0.3333, 0.6667, 0.226], ["Ga", 0.3333, 0.1667, 0.226], ["Ga", 0.5, 0.5, 0.226], ["Ga", 0.6667, 0.8333, 0.226], ["Ga", 0.5, 0.0, 0.226], ["Ga", 0.6667, 0.3333, 0.226], ["Ga", 0.8333, 0.6667, 0.226], ["Ga", 0.8333, 0.1667, 0.226], ["N", 0.1667, 0.6667, 0.24], ["N", 0.3333, 1.0, 0.24], ["N", 0.1667, 0.1667, 0.24], ["N", 0.3333, 0.5, 0.24], ["N", 0.5, 0.8333, 0.24], ["N", 0.5, 0.3333, 0.24], ["N", 0.6667, 0.6667, 0.24], ["N", 0.8333, 1.0, 0.24], ["N", 0.6667, 0.1667, 0.24], ["N", 0.8333, 0.5, 0.24], ["N", 0.0, 0.8333, 0.24], ["N", 1.0, 0.3333, 0.24], ["H", 0.3333, 1.0, 0.2621], ["H", 0.1667, 0.1667, 0.2621], ["H", 0.3333, 0.5, 0.2621], ["H", 0.5, 0.8333, 0.2621], ["H", 0.6667, 0.6667, 0.2621], ["H", 0.6667, 0.1667, 0.2621], ["H", 0.8333, 0.5, 0.2621], ["H", 0.0, 0.8333, 0.2621], ["H", 1.0, 0.3333, 0.2621], ["N", 0.4427, 0.7192, 0.8047], ["O", 0.7923, 0.8179, 0.6971], ["Al", 0.4892, 0.8103, 0.6651], ["O", 0.3809, 0.4749, 0.7618], ["Al", 0.2817, 0.0778, 0.795], ["Al", 0.7207, 0.1504, 0.8287], ["Sc", 0.9821, 0.2935, 0.9394], ["O", 0.1711, 0.3154, 0.9563], ["O", 0.5368, 0.9996, 0.7492], ["O", 0.7476, 0.0346, 0.8527], ["Al", 0.2864, 0.5996, 0.8258], ["Al", 0.5011, 0.2008, 0.9409], ["N", 0.8653, 0.4406, 0.7093], ["Al", 0.098, 0.9921, 0.8807], ["Sc", 0.7471, 0.0507, 0.7584], ["O", 0.0861, 0.1102, 0.856], ["Al", 0.8882, 0.5851, 0.7338], ["Sc", 0.139, 0.4637, 0.876], ["N", 0.8645, 0.3235, 0.8171], ["Al", 0.4959, 0.6822, 0.9421], ["O", 0.2495, 0.7507, 0.7546], ["Sc", 0.9886, 0.8462, 0.6769], ["Sc", 0.4991, 0.3486, 0.6748], ["N", 0.5033, 0.844, 0.9079], ["Sc", 0.6142, 0.0449, 0.8874], ["Sc", 0.8308, 0.4414, 0.8504], ["O", 0.6639, 0.5258, 0.6908], ["N", 0.4776, 0.6673, 0.6928], ["O", 0.3433, 0.1533, 0.9614], ["Al", 0.0245, 0.3138, 0.8071], ["Al", 0.1738, 0.1745, 0.6681], ["O", 0.0166, 0.98, 0.96], ["Sc", 0.4777, 0.8026, 0.7236], ["O", 0.7854, 0.1392, 0.6514], ["O", 0.8246, 0.6691, 0.961], ["O", 0.2026, 0.8727, 0.9565], ["O", 0.6737, 0.4634, 0.869], ["Sc", 0.2959, 0.3347, 0.9177], ["Al", 0.6952, 0.0152, 0.9451], ["O", 0.3637, 0.706, 0.9596], ["Sc", 0.1131, 0.8052, 0.8263], ["O", 0.3182, 0.6667, 0.6475], ["Al", 0.0121, 0.0964, 0.7282], ["O", 0.1727, 0.3234, 0.6522], ["Al", 0.9554, 0.9817, 0.791], ["O", 0.8364, 0.1455, 0.9657], ["O", 0.1598, 0.2075, 0.7488], ["O", 0.8839, 0.6425, 0.8335], ["N", 0.8841, 0.1359, 0.7136], ["O", 0.997, 0.0193, 0.6516], ["N", 0.3924, 0.1691, 0.7629], ["O", 0.3134, 0.6455, 0.8632], ["O", 0.5203, 0.2117, 0.7047], ["O", 0.116, 0.436, 0.7765], ["O", 0.6352, 0.0134, 0.8026], ["Sc", 0.5863, 0.2052, 0.746], ["Sc", 0.9152, 0.0969, 0.8815], ["Al", 0.193, 0.7918, 0.7205], ["N", 0.7878, 0.1101, 0.9115], ["Sc", 0.6243, 0.1348, 0.6748], ["O", 0.6469, 0.3304, 0.9604], ["Sc", 0.6502, 0.8464, 0.8241], ["O", 0.2471, 0.7034, 0.6971], ["Al", 0.1194, 0.6039, 0.7766], ["O", 0.1665, 0.6549, 0.8135], ["O", 0.6057, 0.7237, 0.8604], ["O", 0.4029, 0.5587, 0.9113], ["O", 0.7819, 0.6537, 0.7479], ["O", 0.5025, 0.5101, 0.6499], ["O", 0.5129, 0.54, 0.9606], ["Al", 0.3119, 0.9852, 0.6663], ["O", 0.6618, 0.3813, 0.7829], ["O", 0.3213, 0.9542, 0.81], ["Sc", 0.4682, 0.3647, 0.7852], ["N", 0.1508, 0.8301, 0.6527], ["N", 0.1746, 0.3972, 0.8337], ["O", 0.0988, 0.0553, 0.7005], ["O", 0.6046, 0.9492, 0.6935], ["Al", 0.7616, 0.7911, 0.7358], ["Sc", 0.7538, 0.673, 0.8687], ["Sc", 0.2902, 0.4874, 0.6843], ["N", 0.4642, 0.9699, 0.6522], ["Sc", 0.5079, 0.2784, 0.8779], ["O", 0.6315, 0.2001, 0.8548], ["N", 0.3182, 0.1489, 0.6535], ["O", 0.8381, 0.6883, 0.6513], ["Sc", 0.3028, 0.1512, 0.723], ["N", 0.6114, 0.7917, 0.7525], ["O", 0.487, 0.1043, 0.909], ["Al", 0.1814, 0.0179, 0.9464], ["O", 0.7189, 0.6603, 0.9106], ["O", 0.8119, 0.8352, 0.8075], ["O", 0.3485, 0.3165, 0.8734], ["Sc", 0.6583, 0.5095, 0.94], ["O", 0.0151, 0.7384, 0.7133], ["O", 0.9969, 0.4559, 0.9582], ["Al", 0.9259, 0.3211, 0.7221], ["N", 0.9428, 0.5679, 0.7714], ["Al", 0.825, 0.3811, 0.7819], ["Sc", 0.4284, 0.89, 0.7866], ["Sc", 0.7884, 0.6269, 0.7924], ["O", 0.1971, 0.0837, 0.9115], ["O", 0.012, 0.5302, 0.6508], ["O", 0.5367, 0.0231, 0.9599], ["Sc", 0.3755, 0.8686, 0.9357], ["O", 0.3246, 0.2338, 0.8157], ["O", 0.098, 0.9574, 0.7973], ["O", 0.9051, 0.952, 0.7522], ["O", 0.134, 0.874, 0.8645], ["Al", 0.5052, 0.6424, 0.777], ["O", 0.6449, 0.8138, 0.6492], ["O", 0.3205, 0.3174, 0.6965], ["Sc", 0.8086, 0.005, 0.6779], ["O", 0.1309, 0.4127, 0.7184], ["N", 0.6715, 0.8398, 0.9562], ["O", 0.9181, 0.9152, 0.8931], ["Al", 0.2322, 0.2686, 0.8438], ["O", 0.5884, 0.5697, 0.7983], ["O", 0.9702, 0.4677, 0.8778], ["N", 0.7963, 0.2505, 0.7547], ["O", 0.6587, 0.3214, 0.6514], ["O", 0.9519, 0.137, 0.7955], ["O", 0.0928, 0.296, 0.9005], ["Al", 0.4639, 0.6946, 0.8842], ["Sc", 0.8399, 0.8301, 0.9362], ["Al", 0.2044, 0.3844, 0.7503], ["O", 0.2831, 0.9635, 0.7061], ["Al", 0.1703, 0.6782, 0.6622], ["O", 0.4924, 0.3366, 0.9194], ["Sc", 0.8214, 0.4978, 0.6719], ["Al", 0.632, 0.6592, 0.675]]}, "definitions": "The barrier for holes is the channel's valence edge less the insulator's, and that for electrons is the insulator's conduction edge less the channel's. By our own rule, the glass's valence edge passes over one filled level for every 20 anions, which in oxides usually puts it 0.2 to 0.7 eV under the highest, and with nitrogen can put it further. Its conduction edge passes over up to as many empty levels that are spread over fewer than ten atoms.", "run_times": ["r²SCAN and HSE06 on the channel's crystal (4 atoms): 11 s on 16 vCPUs (Intel Xeon).", "melt, quench and vibrations of the glass with PET-MAD, 6 runs (118 atoms): 1,931 to 2,620 s each on 4 vCPUs (AMD EPYC).", "r²SCAN relaxation of the glass in the DFT code, 6 runs (118 atoms): 122 to 388 s each on 16 vCPUs (AMD EPYC).", "levels of the glass in the DFT code, once with HSE06 and twice with dielectric-dependent PBE0, 6 runs (118 atoms): 204 to 395 s each on 16 vCPUs (AMD EPYC, Intel Xeon).", "melt and quench of the insulator on the channel with PET-MAD, 10 runs (299 atoms): 754 to 1,615 s each on 16 vCPUs (AMD EPYC, Intel Xeon).", "r²SCAN relaxation of the stack in the DFT code, 10 runs (389 atoms): 342 to 970 s each on 16 vCPUs (Intel Xeon)."]}